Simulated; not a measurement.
{"material": "Os(0001) on Pt₂Si(101) (ThH₂ structure)", "family": "metal films on silicides and a germanide", "design": {"metal": "Os(0001)", "substrate": "Pt2Si(101)"}, "interface": "Os(0001) on Pt₂Si(101) (ThH₂ structure)", "metal_structure": "hcp", "model": "A clean film on a clean face, at 0 K. It is strained to a common cell with at least six of its atoms to a layer, and never to a smaller one or a multiple of that, even where the two lattices match, so it usually meets the face at many different sites. The work of adhesion is the work to part them, or twice the metal's surface energy if that is less. The contact angle follows from it by the Young–Dupré equation.", "method": "r²SCAN+rVV10 with PAW at 450 eV, in the DFT code. The learned potential PET-MAD searched for the face's reconstruction and the film's placing, and DFT relaxed the lowest that it found, with the ceramic's lower half held and the film's outer layers rigid. There is no dipole correction. Each material's crystal and surface energy, and an insulator's band edges, were calculated once beforehand, and aren't among this design's timed runs.", "check_against_measurements": {"summary": "No measurement of wetting was found for these crystals, so the values are unchecked. On insulating oxides and halides, the same method's changes were 0.73 J/m² off, against 0.84 for predicting none.", "properties": {}}, "caution": "Some of these results are doubtful; see the notes after them.", "work_of_adhesion_J_per_m2": 3.5, "work_to_part_J_per_m2": 3.5, "work_to_part_before_sides_relax_J_per_m2": 3.88, "work_to_part_by_PET_MAD_J_per_m2": 2.68, "given_back_as_sides_relax_J_per_m2": {"film": 0.13, "ceramic": 0.25}, "contact_angle_degrees": 92, "metal_surface_energy_J_per_m2": 3.64, "ceramic_surface_energy_mean_of_both_faces_J_per_m2": 1.71, "first_layer_above_highest_ceramic_atom_angstrom": 2.13, "first_layer_to_nearest_ceramic_atom": {"Os–Pt": {"least_angstrom": 2.54, "mean_angstrom": 2.75, "film_atoms": 9, "film_atoms_near_the_least": 6, "near_means_within_angstrom": 0.35}, "Os–Si": {"least_angstrom": 2.68, "mean_angstrom": 3.08, "film_atoms": 9, "film_atoms_near_the_least": 6, "near_means_within_angstrom": 0.35}}, "in_the_top_angstrom_of_a_cell_of_the_bare_face": "1 Pt and 1 Si", "area_angstrom2": 56.0, "film_principal_strains": [0.0036, -0.0393], "angle_as_laid_between_film_shortest_in_plane_bond_and_face_shortest_repeat_degrees": 0.0, "k_mesh": [4, 4, 1], "crystals": ["Pt₂Si is indexed in I4/mmm, with a = 3.935 Å, c = 5.933 Å, as DFT relaxed it. It started from the Crystallography Open Database's entry 1539010, which PET-MAD relaxed first."], "structure_relaxed_by_PET_MAD": {"cell_angstrom": [[3.806, 6.887, 0.0], [-8.134, 0.0, 0.0], [0.0, 0.0, 27.645]], "elements": ["Pt", "Pt", "Pt", "Pt", "Si", "Si", "Si", "Si", "Pt", "Pt", "Pt", "Pt", "Pt", "Pt", "Pt", "Pt", "Si", "Si", "Si", "Si", "Pt", "Pt", "Pt", "Pt", "Pt", "Pt", "Pt", "Pt", "Si", "Si", "Si", "Si", "Pt", "Pt", "Pt", "Pt", "Os", "Os", "Os", "Os", "Os", "Os", "Os", "Os", "Os", "Os", "Os", "Os", "Os", "Os", "Os", "Os", "Os", "Os", "Os", "Os", "Os", "Os", "Os", "Os", "Os", "Os", "Os", "Os", "Os", "Os", "Os", "Os", "Os", "Os", "Os", "Os"], "positions_angstrom": [[-0.665, 2.613, 5.5], [-4.732, 2.613, 5.5], [1.238, 6.057, 5.5], [-2.829, 6.057, 5.5], [-2.668, 1.473, 6.004], [-6.735, 1.473, 6.004], [-0.765, 4.917, 6.004], [-4.832, 4.917, 6.004], [-0.567, 0.312, 6.941], [-4.634, 0.312, 6.941], [1.336, 3.756, 6.941], [-2.731, 3.756, 6.941], [-2.601, 1.436, 8.523], [-6.668, 1.436, 8.523], [-0.697, 4.88, 8.523], [-4.764, 4.88, 8.523], [-0.521, 0.288, 9.353], [-4.588, 0.288, 9.353], [1.382, 3.732, 9.353], [-2.685, 3.732, 9.353], [-0.636, 2.582, 10.17], [-4.67, 2.581, 10.188], [1.282, 6.051, 10.17], [-2.781, 6.032, 10.192], [-0.481, 0.268, 11.788], [-4.606, 0.263, 11.806], [1.39, 3.729, 11.706], [-2.671, 3.762, 11.807], [-0.59, 2.567, 12.693], [-4.628, 2.56, 12.752], [1.322, 6.027, 12.694], [-2.75, 6.02, 12.853], [-2.578, 1.427, 13.356], [-6.669, 1.525, 13.351], [-0.587, 4.824, 13.365], [-4.836, 4.84, 13.35], [-5.502, 7.537, 15.644], [-0.066, 7.525, 15.654], [-6.76, 5.251, 15.526], [-2.775, 7.495, 15.733], [-1.384, 5.26, 15.74], [-4.237, 9.819, 15.526], [-4.016, 5.249, 15.735], [1.207, 9.828, 15.654], [-1.484, 9.811, 15.487], [1.279, 8.284, 17.751], [-1.429, 8.298, 17.778], [0.026, 5.982, 17.781], [-4.149, 8.297, 17.774], [-2.701, 5.989, 17.867], [2.561, 10.57, 17.782], [-5.425, 5.986, 17.774], [-0.173, 10.57, 17.779], [-2.873, 10.579, 17.687], [-5.476, 7.522, 19.99], [-0.054, 7.522, 19.99], [-6.745, 5.226, 19.99], [-2.765, 7.522, 19.99], [-1.323, 5.226, 19.99], [-4.208, 9.818, 19.99], [-4.034, 5.226, 19.99], [1.215, 9.818, 19.99], [-1.496, 9.818, 19.99], [1.273, 8.287, 22.145], [-1.438, 8.287, 22.145], [0.004, 5.992, 22.145], [-4.15, 8.287, 22.145], [-2.707, 5.992, 22.145], [2.542, 10.583, 22.145], [-5.419, 5.992, 22.145], [-0.17, 10.583, 22.145], [-2.881, 10.583, 22.145]]}, "structure_relaxed_by_DFT": {"cell_angstrom": [[3.806, 6.887, 0.0], [-8.134, 0.0, 0.0], [0.0, 0.0, 27.645]], "elements": ["Pt", "Pt", "Pt", "Pt", "Si", "Si", "Si", "Si", "Pt", "Pt", "Pt", "Pt", "Pt", "Pt", "Pt", "Pt", "Si", "Si", "Si", "Si", "Pt", "Pt", "Pt", "Pt", "Pt", "Pt", "Pt", "Pt", "Si", "Si", "Si", "Si", "Pt", "Pt", "Pt", "Pt", "Os", "Os", "Os", "Os", "Os", "Os", "Os", "Os", "Os", "Os", "Os", "Os", "Os", "Os", "Os", "Os", "Os", "Os", "Os", "Os", "Os", "Os", "Os", "Os", "Os", "Os", "Os", "Os", "Os", "Os", "Os", "Os", "Os", "Os", "Os", "Os"], "positions_angstrom": [[-0.665, 2.613, 5.5], [-4.732, 2.613, 5.5], [1.238, 6.057, 5.5], [-2.829, 6.057, 5.5], [-2.668, 1.473, 6.004], [-6.735, 1.473, 6.004], [-0.765, 4.917, 6.004], [-4.832, 4.917, 6.004], [-0.567, 0.312, 6.941], [-4.634, 0.312, 6.941], [1.336, 3.756, 6.941], [-2.731, 3.756, 6.941], [-2.601, 1.436, 8.523], [-6.668, 1.436, 8.523], [-0.697, 4.88, 8.523], [-4.764, 4.88, 8.523], [-0.521, 0.288, 9.353], [-4.588, 0.288, 9.353], [1.382, 3.732, 9.353], [-2.685, 3.732, 9.353], [-0.629, 2.579, 10.162], [-4.652, 2.571, 10.188], [1.288, 6.047, 10.163], [-2.774, 6.028, 10.148], [-0.432, 0.238, 11.757], [-4.64, 0.204, 11.795], [1.421, 3.708, 11.679], [-2.641, 3.817, 11.795], [-0.588, 2.526, 12.636], [-4.576, 2.527, 12.684], [1.351, 6.037, 12.637], [-2.668, 5.966, 13.47], [-2.556, 1.411, 13.305], [-6.642, 1.531, 13.297], [-0.497, 4.767, 13.324], [-4.833, 4.807, 13.298], [-5.49, 7.527, 15.612], [-0.01, 7.515, 15.625], [-6.72, 5.216, 15.505], [-2.742, 7.492, 15.676], [-1.323, 5.226, 15.684], [-4.186, 9.798, 15.512], [-3.996, 5.219, 15.675], [1.244, 9.783, 15.626], [-1.465, 9.798, 15.483], [1.304, 8.268, 17.698], [-1.406, 8.276, 17.73], [0.044, 5.97, 17.737], [-4.117, 8.275, 17.73], [-2.677, 5.974, 17.786], [2.582, 10.561, 17.736], [-5.393, 5.969, 17.731], [-0.144, 10.559, 17.73], [-2.849, 10.565, 17.662], [-5.456, 7.507, 19.888], [-0.033, 7.507, 19.888], [-6.725, 5.212, 19.888], [-2.745, 7.507, 19.888], [-1.302, 5.212, 19.888], [-4.187, 9.803, 19.888], [-4.013, 5.212, 19.888], [1.236, 9.803, 19.888], [-1.476, 9.803, 19.888], [1.293, 8.273, 22.044], [-1.418, 8.273, 22.044], [0.024, 5.977, 22.044], [-4.129, 8.273, 22.044], [-2.687, 5.977, 22.044], [2.562, 10.568, 22.044], [-5.398, 5.977, 22.044], [-0.149, 10.568, 22.044], [-2.86, 10.568, 22.044]]}, "notes_on_the_results": {"warnings": ["The ceramic's top, from which the height is taken, is at its highest Si, and 0.26 Å above the bare face's. Of the atoms in its outer 1 Å, 1 of 4 Si has risen by 0.77 Å and 1 of 4 Pt has risen by 0.12 Å. The rest have kept their heights within 0.1 Å.", "The ceramic itself would cleave for less than the work of adhesion, at 3.42 J/m²."]}, "run_times": ["search of a film's placings with PET-MAD (72 atoms): 53 s on 16 vCPUs (AMD EPYC).", "r²SCAN+rVV10 relaxation of a slab, 5 runs (36 to 72 atoms): 67 to 478 s each on 16 vCPUs (AMD EPYC, Intel Xeon)."]}